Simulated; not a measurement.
{"series": "Al in place of the Si on the dangling bonds in a stack of SiO₂ on Si₃N₄", "what_changes": "the site", "about": "These values are gathered from the members' own records, and the series may have further members that aren't given here. A pair of members is compared in the methods that have both. The methods disagree on it if two put it in opposite orders, each by more than any stated margin, and it's otherwise too close to tell if one is within that margin. Signs are counted likewise. A percentage is null where the mean size is within the margin. Agreement between methods doesn't show that they're right.", "quantities": [{"quantity": "the energy that passivation takes up, in eV, with atoms exchanged with their elements and the Fermi level at mid-gap in amorphous Si₃N₄", "methods_and_checks": ["Plane-wave PAW DFT, with waves that fade out about a cutoff of 510 eV and end at 561, the one k-point (¼, ¼, ¼) and 0.01 eV of Gaussian smearing. The meta-GGA r²SCAN and the screened hybrid HSE06 each relaxed all the atoms, at a fixed lattice. The learned potential PET-MAD proposed the forms. Each defect is in its lowest held charge, and a group such as OH is whole unless a note says otherwise. A layer's band edges are calculated apart, in the same functional on a k-mesh, and lined up by the potential at its inner atoms. They are the bulk material's, and lack a thin layer's confinement, though a monolayer's are those of the lone sheet. A crystal's have r²SCAN's shift from spin–orbit coupling, which nothing else has, and a glass's lie in the tails of its bands. Against 10 measured activation energies of H₂'s reaction with dangling bonds and of the H's loss, with zero-point terms, HSE06 was 0.35 eV off on average (16% of their size). That missed our marks, but beat predicting no change between like cases. The others' mean misses were: HISS 0.36 eV (17%), r²SCAN 0.39 eV (18%). At the Si and Ge of a channel, its barriers counted from H₂ in the gas were on average 0.33 eV too low (21%), and its energies to free an H atom 0.48 eV too high (18%). Some of the measured barriers count from H₂ dissolved in the oxide, which could move that first error by 0.1 eV (6%) either way. Those are all in Si, SiGe, SiC or SiO₂, and no other material's, passivant's or step's energy was checked. r²SCAN's anharmonic X–H stretches were on average 2.6% from 12 measured ones, some of them on free surfaces. That failed our check, as it did no better between like cases than predicting no change. Against 10 measured levels of dangling bonds at Si and SiC under SiO₂, HSE06 was 0.58 eV off on average (28% of the gap). That failed our check, as it did no better between like cases than predicting no change. On Si its +1/0 levels were on average 0.31 eV too low (28%), and its 0/−1 levels 0.13 eV too high (12%). On SiC those of a C adatom over a second-layer C, which may not be the measured centre, were 2.01 eV too high (62%). Against 46 measured levels of main-group defects in bulk crystals, placed in the middle of such stacks' channels, HSE06 gave a value for 43, and was 0.13 eV off on average (7% of the gap). That missed our marks, but beat predicting no change between like cases. Against 24 measured levels of transition metals placed likewise, HSE06 was 0.18 eV off on average (13% of the gap). That passed our check. Against 9 measured levels in insulators, which are less surely assigned, HSE06 gave a value for 7, and was 0.54 eV off on average (8% of the insulator's calculated gap), mostly too low. That missed our marks, but beat predicting no change between like cases. Against 36 measured valence offsets at insulators, HSE06 was 0.73 eV off on average (36% of their size), mostly too low. That missed our marks, but beat predicting no change between like cases. HSE06's isotropic hyperfine couplings were a median of 22% from 9 measured ones. That missed our marks, but beat predicting no change between like cases. For SiO₂ on Si₃N₄, the HSE06 barrier for holes from amorphous Si₃N₄ into amorphous SiO₂, as a mean over its interfaces, is 0.28 eV (11%) under one laboratory's measurement. At the nitride's K centre (a dangling bond on Si with three N behind it), HSE06 had the neutral's spin on that Si, as measured, at 6 of 6 sites, and the measured negative U at 2 of 6 sites (with no value at 1). The mean of its two levels was 1.22 eV too low (27% of the gap). This is no independent check. "], "members": [{"member": "a dangling bond on Si, backed by three N, at H95, 2.0 Å into the amorphous Si₃N₄ from interface 1, Si₃N₄ under SiO₂", "note": "With the passivant: In HSE06's charge +2 and +1 every held start rebonded, so that the defect left the site at which it was made, or spread into the glass. A level to a charge that stayed includes that rearrangement, which needn't be undone when the carrier returns. With the passivant: In r²SCAN charge −2 lies 0.50 eV lower, by its relaxation alone, once the defect has moved to a site nearby, which isn't counted here. With the passivant: In HSE06's charge +2 the stack's own anions have bonded to each other (N28–N33), which takes two holes. A level that makes such a bond may be the stack's own, and the search reaches it beside only some defects. ", "HSE06": -0.83, "HISS": -0.88, "r²SCAN": -0.81}, {"member": "a dangling bond on Si, backed by two N and one O, at H93, 0.7 Å into the amorphous Si₃N₄ from interface 2, Si₃N₄ under SiO₂", "note": "With the passivant: In HSE06 these atoms have left their sites in the clean stack, by up to 1.8 Å: in charge 0, Al265. The energies and levels of such a charge include that rearrangement. With the passivant: In HSE06's charge 0 and −1 the substitute has changed its bonds, so that the defect left the site at which it was made. Such a charge's energies and levels include that rearrangement.", "HSE06": -1.97, "HISS": -1.93, "r²SCAN": -2.0}], "agreement": {"margin": 0.05, "all methods": {"on_each_member's_sign": {"agree": 2, "disagree": 0}, "on_each_pair's_order": {"agree": 1, "disagree": 0}}, "HISS against HSE06": {"on_each_member's_sign": {"agree": 2, "disagree": 0}, "on_each_pair's_order": {"agree": 1, "disagree": 0}, "mean_difference": -0.005, "mean_absolute_difference_as_percent_of_the_mean_size": 3.2, "mean_absolute_difference_in_changes_between_members_as_percent_of_their_mean_size": 7.9}, "r²SCAN against HSE06": {"on_each_member's_sign": {"agree": 2, "disagree": 0}, "on_each_pair's_order": {"agree": 1, "disagree": 0}, "mean_difference": -0.005, "mean_absolute_difference_as_percent_of_the_mean_size": 1.8, "mean_absolute_difference_in_changes_between_members_as_percent_of_their_mean_size": 4.4}}}, {"quantity": "the level 0/−1 with the passivant, in eV over the valence edge of amorphous Si₃N₄", "methods_and_checks": ["Plane-wave PAW DFT, with waves that fade out about a cutoff of 510 eV and end at 561, the one k-point (¼, ¼, ¼) and 0.01 eV of Gaussian smearing. The meta-GGA r²SCAN and the screened hybrid HSE06 each relaxed all the atoms, at a fixed lattice. The learned potential PET-MAD proposed the forms. Each defect is in its lowest held charge, and a group such as OH is whole unless a note says otherwise. A layer's band edges are calculated apart, in the same functional on a k-mesh, and lined up by the potential at its inner atoms. They are the bulk material's, and lack a thin layer's confinement, though a monolayer's are those of the lone sheet. A crystal's have r²SCAN's shift from spin–orbit coupling, which nothing else has, and a glass's lie in the tails of its bands. Against 10 measured activation energies of H₂'s reaction with dangling bonds and of the H's loss, with zero-point terms, HSE06 was 0.35 eV off on average (16% of their size). That missed our marks, but beat predicting no change between like cases. The others' mean misses were: HISS 0.36 eV (17%), r²SCAN 0.39 eV (18%). At the Si and Ge of a channel, its barriers counted from H₂ in the gas were on average 0.33 eV too low (21%), and its energies to free an H atom 0.48 eV too high (18%). Some of the measured barriers count from H₂ dissolved in the oxide, which could move that first error by 0.1 eV (6%) either way. Those are all in Si, SiGe, SiC or SiO₂, and no other material's, passivant's or step's energy was checked. r²SCAN's anharmonic X–H stretches were on average 2.6% from 12 measured ones, some of them on free surfaces. That failed our check, as it did no better between like cases than predicting no change. Against 10 measured levels of dangling bonds at Si and SiC under SiO₂, HSE06 was 0.58 eV off on average (28% of the gap). That failed our check, as it did no better between like cases than predicting no change. On Si its +1/0 levels were on average 0.31 eV too low (28%), and its 0/−1 levels 0.13 eV too high (12%). On SiC those of a C adatom over a second-layer C, which may not be the measured centre, were 2.01 eV too high (62%). Against 46 measured levels of main-group defects in bulk crystals, placed in the middle of such stacks' channels, HSE06 gave a value for 43, and was 0.13 eV off on average (7% of the gap). That missed our marks, but beat predicting no change between like cases. Against 24 measured levels of transition metals placed likewise, HSE06 was 0.18 eV off on average (13% of the gap). That passed our check. Against 9 measured levels in insulators, which are less surely assigned, HSE06 gave a value for 7, and was 0.54 eV off on average (8% of the insulator's calculated gap), mostly too low. That missed our marks, but beat predicting no change between like cases. Against 36 measured valence offsets at insulators, HSE06 was 0.73 eV off on average (36% of their size), mostly too low. That missed our marks, but beat predicting no change between like cases. HSE06's isotropic hyperfine couplings were a median of 22% from 9 measured ones. That missed our marks, but beat predicting no change between like cases. For SiO₂ on Si₃N₄, the HSE06 barrier for holes from amorphous Si₃N₄ into amorphous SiO₂, as a mean over its interfaces, is 0.28 eV (11%) under one laboratory's measurement. At the nitride's K centre (a dangling bond on Si with three N behind it), HSE06 had the neutral's spin on that Si, as measured, at 6 of 6 sites, and the measured negative U at 2 of 6 sites (with no value at 1). The mean of its two levels was 1.22 eV too low (27% of the gap). This is no independent check. "], "members": [{"member": "a dangling bond on Si, backed by three N, at H95, 2.0 Å into the amorphous Si₃N₄ from interface 1, Si₃N₄ under SiO₂", "note": "With the passivant: In HSE06's charge +2 and +1 every held start rebonded, so that the defect left the site at which it was made, or spread into the glass. A level to a charge that stayed includes that rearrangement, which needn't be undone when the carrier returns. With the passivant: In r²SCAN charge −2 lies 0.50 eV lower, by its relaxation alone, once the defect has moved to a site nearby, which isn't counted here. With the passivant: In HSE06's charge +2 the stack's own anions have bonded to each other (N28–N33), which takes two holes. A level that makes such a bond may be the stack's own, and the search reaches it beside only some defects. ", "HSE06": 3.2, "HISS": 3.74, "TASK": 2.82, "r²SCAN": 2.47}, {"member": "a dangling bond on Si, backed by two N and one O, at H93, 0.7 Å into the amorphous Si₃N₄ from interface 2, Si₃N₄ under SiO₂", "note": "With the passivant: In HSE06 these atoms have left their sites in the clean stack, by up to 1.8 Å: in charge 0, Al265. The energies and levels of such a charge include that rearrangement. With the passivant: In HSE06's charge 0 and −1 the substitute has changed its bonds, so that the defect left the site at which it was made. Such a charge's energies and levels include that rearrangement."}]}]}